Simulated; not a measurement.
{"formula": "Zn2Ge2AsP3", "space_group": "C2", "property": "point defect", "of": {"defect": "Al on Zn's site"}, "method": {"name": "r²SCAN supercell at one k-point, searched from several starting structures in PBEsol, corrected for its size, and set against HSE06's band edges", "program": "VASP 6.6.1, with our DFT code for the band edges and the permittivity, and pydefect 0.10.1 for the correction", "known_error": "Twenty donors' levels were 0.15 eV from measured ones on average, but the seven deeper than 0.1 eV were 0.4 off and the worst 1.4; formation energies were 0.5 eV off for Schottky and Frenkel pairs, nearly all in halides, and a like calculation of neutral oxygen vacancies was 0.8 eV off."}, "notes": ["Charges from +1 to −1 were calculated, in a supercell of 48 atoms whose images lie 10.2 Å apart. There, at one mean-value k-point, away from Γ, VASP relaxed ten defect structures with PBEsol, and then, with r²SCAN, the best at each charge that the defect held. A relaxation stops, often at its first step in the second functional, once it is predicted to gain under 4 meV more in the first or 8 meV in the second, and that gain is counted. One that runs out of steps may have up to 50 meV left. The size correction (after Kumagai and Oba) uses a static permittivity of 12.6 to 13.0 by axis.", "Only the nearest neighbours are listed, so longer bonds may be left out.", "The remaining notes are on the crystal's structure and ground state.", "The gap in r²SCAN is typically 20 to 30% too narrow, by our tests."], "caution": "Some of these results are doubtful; see the notes after them.", "values": {"host_band_gap_eV": 1.8, "stable_charges": [1, 0], "transition_levels": [{"charges": "+1/0", "above_valence_band_eV": 1.76, "below_conduction_band_eV": 0.03, "kind": "shallow donor"}], "formation_energy_with_fermi_level_at_valence_band_top_eV": {"+1": -0.34, "0": 1.42}, "formation_energy_with_fermi_level_in_mid_gap_eV": 0.56, "growth_for_these_energies": {"favours_the_defect": "most", "chemical_potentials_from_elements_at_0_K_eV": {"Al": -1.25, "Zn": -0.67}, "in_equilibrium_with": ["solid ZnGeAs₂ from the Materials Project", "solid ZnGeP₂ from the Materials Project", "solid AlP from the Materials Project", "solid GeAs from the Materials Project"]}}, "structure": {"cell": {"a": 12.142, "b": 5.493, "c": 5.511, "beta": 116.76}, "sites": [["Zn", "4c", 0.1291, 0, 0.8699], ["Ge", "4c", 0.1263, 0.5134, 0.381], ["As", "2a", 0, 0.2564, 0], ["P", "2b", 0, 0.7553, 0.5], ["P", "4c", 0.2501, 0.2594, 0.7441]], "relaxed_in": "r²SCAN", "starting_structure": "a calculated one from the Open Quantum Materials Database"}, "ground_state": {"method": "r²SCAN", "program": "our DFT code", "energy_above_hull_meV_per_atom": 4, "magnetic_order": "none"}, "notes_on_the_results": {"notes": ["Aligned by the mean electrostatic potential, HSE06's valence-band top lies 0.26 eV below r²SCAN's, and its conduction-band bottom 0.18 eV above r²SCAN's, whose gap is 1.36 eV with the supercell's settings. Unless it is said below, a deep level stays put while those edges move, so its depth changes by that edge's shift.", "The level (+1/0) is shallow: no deeper state of its electron was found by a search that began in PBEsol, and a hydrogen-like model with a calculated band mass of 0.41 free-electron masses binds it by roughly 0.034 eV.", "At a charge of +1, it has 3 P at 2.39 Å and 1 As at 2.46 Å, where Zn had 3 P at 2.36 Å and 1 As at 2.44 Å.", "These energies put the crystal 4 meV per atom above its competing phases of other formulas, which is within the functional's error, so it is taken as level with them, which narrows the chemical potentials' range or fixes them.", "At a charge of −1 the extra electrons spread widely from each of the search's usual starting structures that settled in PBEsol, whose conduction band lies too low. So four distorted starting structures were relaxed again at a k-point where that band lies 0.10 eV higher. The lowest structure that kept those electrons localised gave no such state back at the usual k-point, with its atoms held. A DX centre isn't ruled out.", "With the Fermi level less than 0.34 eV above the valence-band top its energy is below zero, so it would form until it had pushed the Fermi level back."]}, "run_times": {"this_property": ["Our DFT code, r²SCAN single point (8 atoms, 60 k-points): 5 s on 4 vCPUs (AMD EPYC 9R45).", "Our DFT code, HSE06 single point with band energies (8 atoms, 5×5×5 k-mesh, bands at 4 k-points): 97 s on 16 vCPUs (AMD EPYC).", "Our DFT code, r²SCAN single point with band energies (8 atoms, 128 k-points, bands at 4 k-points): 7 s on 4 vCPUs (AMD EPYC 9R45).", "Our DFT code, r²SCAN DFPT Γ-point phonons, permittivity and Born charges with their ground state (8 atoms, 96 k-points, 384-point k-mesh for the density and further k-points of its own for the field's response): 97 s on 16 vCPUs (AMD EPYC).", "pydefect, finite-size charge corrections, 11 runs: 2 to 3 s each on 4 vCPUs (AMD EPYC), summing to 32 s.", "Its runs, timed or not, include those on the perfect crystal, and any on an element, but not those behind its hull of competing phases."]}}